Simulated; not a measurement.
{"formula": "Ti6C5", "space_group": "C2/m", "property": "vacancy", "of": {"defect": "Ti vacancy", "site": ["Ti", "8j", 0.2389, 0.1755, 0.2455], "charge": 0}, "method": {"name": "r²SCAN supercell, relaxed in a fixed cell", "program": "dft", "known_error": "In 25 pure metals the vacancy's energy was 0.3 eV from the measured one on average and up to 1.1 eV off; no alloy or metallic compound was checked, and of magnetic compounds only two oxides, whose O vacancies were 0.3 and 0.9 eV too high."}, "notes": ["It is in a supercell of 88 atoms that repeats every 10.6 Å.", "In the compound the chemical potential of Ti is at most its element's, and wherever it is lower, the vacancy costs less by as much.", "An element's sites are numbered in the order in which the structure lists them."], "structure": {"cell": {"a": 5.316, "b": 9.181, "c": 5.313, "beta": 109.61}, "sites": [["Ti", "4i", 0.2369, 0, 0.7637], ["Ti", "8j", 0.2389, 0.1755, 0.2455], ["C", "2a", 0, 0, 0], ["C", "4g", 0, 0.3333, 0], ["C", "4h", 0, 0.1667, 0.5]], "relaxed_in": "r²SCAN", "starting_structure": "a calculated one, made by putting other elements into a structure from the Materials Project or the Crystallography Open Database and relaxing it with the learned potential PET-OMat"}, "values": {"formation_energy_with_its_atom_put_in_its_element_eV": 6.88, "the_same_with_no_atom_moved_eV": 7.46, "element_as": "ω-Ti (space group P6/mmm, lower in r²SCAN than its usual form)", "change_of_net_moment_muB": 0.0}, "ground_state": {"method": "r²SCAN", "program": "dft", "energy_above_hull_meV_per_atom": 0, "magnetic_order": "none"}, "notes_on_the_results": {"notes": ["Of the sites that DFT relaxed, the cheapest is Ti2.", "Relaxing moves the nearest atoms: 5 C by 0.10 Å outwards on average.", "A learned potential (PET-OMat) gave DFT its first guesses, and found no other low minimum by pushing the atoms around this vacancy. Also relaxed: Ti1, 0.45 eV higher (its largest move is C's 0.10 Å). That comparison is only on the relaxation's coarser k-points."]}, "run_times": {"this_property": ["The learned potential PET-OMat, relaxations of a supercell with a vacancy (87 atoms, 2 defect positions): 27 s on 16 vCPUs (Intel Xeon).", "r²SCAN relaxation in a fixed cell, 3 runs (3×3×3 k-mesh, 4 steps): from 83 s to 1.8 min (both of those: 87 atoms) on 16 vCPUs (AMD EPYC), summing to 4.8 min.", "r²SCAN single point, 8 runs: from 34 s (11 atoms, 1,280 k-points) to 5.6 min (87 atoms, 160 k-points) on 16 vCPUs (AMD EPYC), summing to 17 min.", "r²SCAN single point (11 atoms, 216 k-points): 12 s on 4 vCPUs (AMD EPYC).", "Together these used 6.0 vCPU-hours.", "Its runs, timed or not, include those on the perfect crystal, but not any shared ones behind its element's energy."]}}